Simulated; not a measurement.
{"fragment": "cyclo[CH2CHCHCHCHCH]", "formula": "C6H7", "face": "Al₃Ti(110)", "about": "Part of a network of reactions for the thermal atomic layer deposition of Al3Ti on itself. The slab was cut from the crystal at rev-vdW-DF2's lattice (a = 3.833, c = 8.610 Å), and is 8.1 Å thick, with its lowest 57% of atoms held and Al outermost. In rev-vdW-DF2 it had the lowest surface energy of 23 endings of 9 low-index faces that aren't polar, each in its smallest cell, at chemical potentials midway between those of the film's equilibria with its two neighbouring solids. In rev-vdW-DF2's tests of this slab with Cl, CO and an adatom, a finer k-mesh than the energies' moved an energy of adsorption by up to 0.03 eV (1.9%), a wider cell (where the site was the same) by 0.007 eV (0.5%), and more held layers by 0.07 eV (4.5%), where the percentages are of those energies' mean size.", "method": "Plane-wave PAW DFT. rev-vdW-DF2 made the structures and vibrations, from starts that learned potentials proposed, and r²SCAN+rVV10, optB88-vdW and RPBE are single points on those structures. optB88-vdW is close kin to rev-vdW-DF2, so their agreement shows little, and RPBE has no dispersion, so it binds large fragments too weakly. A star marks what is adsorbed. Each fragment is alone in its cell on a clean face, where a film that grows is crowded and rough. Energies are electronic, with no zero-point energy unless they say so. The slab is Al66Ti18, with its lowest 48 atoms held, in a cell of 1.40 nm² by 25 Å, with a dipole correction. Its k-mesh is 2×2 shifted for structures and 3×3 shifted for energies, which are extrapolated from a Gaussian smearing of 0.2 eV. Each energy had a search for lower electronic states. rev-vdW-DF2's also tested for a magnet, and the other methods have spin only where it found one. Free molecules and solids were relaxed in rev-vdW-DF2 too, in cells and meshes of their own, and each method has one cutoff for them and the slab. Atoms count as bonded within 1.22 times the sum of their covalent radii plus 0.1 Å, and hollows of different stacking aren't told apart. Wavenumbers are with the slab held still, so by the reduced mass the stretch of a bond to one of its atoms is too low, by up to about half where that atom is much the lighter.", "search": "The learned potential PET-MAD relaxed 112 starts, which were made by docking it at random sites. It then tried 96 changes to the lowest. Another learned potential relaxed 144 more starts. DFT relaxed 4 of the proposed structures.", "known_errors": ["Against 9 binding energies of H, O and small molecules on Ru, Rh and Ir, derived from measurements, the mean absolute error was 0.33 eV (29% of the mean size) in rev-vdW-DF2, 0.49 (43%) in r²SCAN+rVV10, 0.33 (29%) in optB88-vdW and 0.29 (25%) in RPBE. In rev-vdW-DF2, all of them were too strong. RPBE's error is mostly that of NH₃ and two alkanes, which it binds too weakly or not at all. In rev-vdW-DF2, 7 differences between them of over 0.2 eV (0.61 on average) were 25% off, and 100% had the right sign. So rev-vdW-DF2 missed our pass mark (0.2 eV and 25%, with differences under 50% off and 85% right in sign). Trends between faces are barely tested. No measured case had a halogen, a precursor or a large ligand, or was on Mo or a compound.", "A random 75 early fragments were searched again, about three times as hard and from another seed. In rev-vdW-DF2 that found a state over 0.1 eV lower (3% of a mean formation energy) in 6 of them, by at most 0.8 eV. The larger ones among them had had about 50 to 65 starts on PET-MAD, where later ones have 112."], "first_starts_that_became_something_else_on_PET-MAD": {"[CH]1[CH][CH]2[CH][CH]2[CH2]1*": 2, "[CH]1[CH][CH]2[CH2][CH][CH]12*": 1}, "formation_energy_eV": {"reaction": "6 CH4(g) → cyclo[CH2CHCHCHCHCH]* + 8.5 H2(g)", "rev-vdW-DF2": 6.04, "r²SCAN+rVV10": 6.9, "optB88-vdW": 5.93, "RPBE": 7.66, "range": "1.73 eV, 26% of their mean size (0.97 eV without RPBE)", "signs": "agree"}, "in_rev-vdW-DF2": {"bonded": "C to 1 Al (×2)", "bonds_to_the_slab_Å": {"C5–Al(s)": [2.24], "C10–Al(s)": [2.25]}, "own_bonds_Å": {"C1–C3": 1.4, "C3–C5": 1.42, "C5–C7": 1.52, "C7–C10": 1.52, "C1–C12": 1.4, "C10–C12": 1.41}, "bader_charge_e": -0.73, "bader_charges_e": {"C1": -0.04, "C3": -0.04, "C5": -0.39, "C7": 0.06, "C10": -0.39, "C12": -0.05}, "work_function_eV": {"clean": 4.3, "with_it": 4.03}, "largest_move_of_a_slab_atom_Å": 0.14, "wavenumbers_cm-1": "57 60 88 129 204 208 305 312 498 559 583 721 766 781 853 907 921 947 950 997 1013 1086 1128 1143 1170 1264 1317 1378 1413 1427 1461 1513 2814 2919 3031 3032 3048 3051 3103", "poses_and_their_eV_above_it_on_the_structures_mesh": [["C to 1 Al (×2)", 0.0], ["C to 1 Al (×2)", 0.02], ["C to 1 Al (×2)", 0.11]], "structure_Å": "C1 0.00 0.00 2.87; H2 -0.02 -1.07 3.06; C3 1.21 0.67 2.68; H4 2.15 0.09 2.69; C5 1.27 2.04 2.36; H6 2.24 2.54 2.51; C7 0.05 2.87 2.70; H8 0.05 3.11 3.79; H9 0.06 3.84 2.17; C10 -1.20 2.08 2.36; H11 -2.15 2.61 2.49; C12 -1.19 0.71 2.67; H13 -2.14 0.16 2.68; Al(s) 1.41 1.79 0.14; Al(s) -1.34 1.80 0.13"}, "run_times": ["a search for a fragment's poses with the learned potential PET-MAD (97 atoms): 643 s on 16 vCPUs (AMD EPYC).", "relaxations with a learned potential, and not DFT (97 atoms): 32 s on one shared H100.", "rev-vdW-DF2 relaxation of a slab, 5 runs (84 to 97 atoms): 22 to 554 s each on 16 vCPUs (AMD EPYC, Intel Xeon).", "rev-vdW-DF2 single point on a slab, with a search for lower electronic states, 3 runs (84 to 97 atoms): 16 to 228 s each on 16 vCPUs (AMD EPYC).", "r²SCAN+rVV10 single point on a slab, with a search for lower electronic states, 2 runs (84 to 97 atoms): 87 to 134 s each on 16 vCPUs (AMD EPYC).", "optB88-vdW single point on a slab, with a search for lower electronic states, 2 runs (84 to 97 atoms): 23 to 36 s each on 16 vCPUs (AMD EPYC).", "RPBE single point on a slab, with a search for lower electronic states, 2 runs (84 to 97 atoms): 21 to 48 s each on 16 vCPUs (AMD EPYC, Intel Xeon).", "rev-vdW-DF2 force constants of an adsorbate by finite differences in the DFT code, 3 runs (97 atoms): 571 to 1,505 s each on 16 vCPUs (Intel Xeon)."]}